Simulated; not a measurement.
{"material": "amorphous Nb₅₅Ti₂₄Hf₂₁ oxide", "family": "optical oxide films and glasses", "design": {"base": "Nb", "second": "Hf", "second_percent": 21, "third": "Ti", "third_percent": 24, "fourth": null, "fourth_percent": 0}, "nominal_atomic_percent": {"Hf": 6.41, "Nb": 16.79, "O": 69.47, "Ti": 7.33}, "method": "One cell of this glass, which learned potentials quenched from the melt and DFT then relaxed. One cell's values scatter about the glass's. Springs kept the hot anions from pairing. So fast a quench leaves more disorder than a real glass has, and the composition may really crystallise or unmix. VASP then calculated the cells in r²SCAN+rVV10 at one k-point, without spin. A cell counts as relaxed if no force is over 0.15 eV/Å. A learned potential proposes how the ions follow a strain or a field, and directions in which it slides are pinned. That can leave one cell's modulus a fifth too high. The moduli are Voigt's averages, an upper bound. Neighbours are counted within 1.32 times the cation's usual distance to its three nearest anions, and their means are over the cations. The mean bond length averages each kind of bond's median. The formation energy is from the elements' crystals and molecules, whose runs had their own cutoff and k-meshes, with no correction. The electrons' responses are plain r²SCAN's. The spectrum is of independent electrons on a finer mesh, with the empty bands raised by HSE06's shift. Tauc's line is fitted where α is 30,000 to 200,000 per cm, and no gap is given where it ends well below the cells' lowest transitions. The index is at 633 nm, from ε∞ in a finite field, with that spectrum's dispersion.", "check_against_measurements": {"summary": "Against measurements on dense films and bulk glasses of oxides and oxynitrides, this method's mean error, and its root-mean-square error in a change, were: density 1% low and 5% (45 cases); Young's modulus 18% low and 21% (29 cases); index 1% high and 3% (34 cases); dielectric constant κ 3% low and 37% (76 cases); Tauc gap 13% low and 23% (31 cases, and 1 with no value). Over amorphous materials of all sorts, they were 1% high and 2% for 50 bond lengths, and 1% high and 13% for 53 coordination numbers. No formation energy or thermal conductivity was compared.", "properties": {"density": {"bar": "met", "least_change_taken_as_resolved": "12%"}, "Young's modulus": {"bar": "missed, with an error in a change of 21% (23% among films), against a bar of 11% and 64% for predicting no change", "least_change_taken_as_resolved": "26%"}, "refractive index": {"bar": "missed, with an error in a change of 4.1% among films, against a bar of 3.5% and 19% for predicting no change", "least_change_taken_as_resolved": "7%"}, "dielectric constant κ": {"bar": "missed, with an error in a change of 37% (45% among films), against a bar of 15% and 90% for predicting no change", "least_change_taken_as_resolved": "57%"}, "Tauc gap": {"bar": "missed, with an error in a change of 23%, against a bar of 9% and 39% for predicting no change", "least_change_taken_as_resolved": "26%"}, "mean bond length": {"bar": "missed, with an error in a change of 2.7% among films, against a bar of 2% and 22% for predicting no change", "least_change_taken_as_resolved": "4%"}, "mean coordination number": {"bar": "missed, with an error in a change of 13% (15% among films), against a bar of 10% and 69% for predicting no change", "least_change_taken_as_resolved": "17%"}}}, "atoms_in_the_cell": {"Hf": 6, "Nb": 16, "O": 68, "Ti": 8}, "density_g_per_cm3": 5.387, "youngs_modulus_gpa": 112.605, "mean_coordination": 5.9, "mean_bond_length_angstrom": 1.997, "formation_energy_ev_per_atom": -3.128, "bulk_modulus_gpa": 96.696, "shear_modulus_gpa": 43.113, "failures": [], "structure_from_the_learned_potential": {"cubic_cell_side_angstrom": 10.848, "positions_angstrom": {"Hf": [[7.62, 1.078, 10.7], [6.235, 2.199, 5.201], [10.189, 5.594, 6.205], [4.719, 2.673, 0.371], [4.252, 7.478, 2.937], [5.92, 10.295, 2.156]], "Nb": [[2.506, 10.656, 6.662], [5.297, 0.982, 7.915], [8.76, 2.583, 3.248], [7.718, 5.591, 3.363], [7.322, 10.248, 5.009], [9.61, 8.94, 3.027], [4.124, 7.672, 9.934], [10.473, 6.686, 10.826], [1.691, 4.234, 8.798], [1.389, 7.665, 7.828], [4.304, 4.221, 3.359], [0.038, 10.662, 0.62], [7.666, 6.992, 8.52], [2.875, 10.558, 10.319], [4.823, 7.959, 6.472], [2.62, 5.287, 0.733]], "O": [[0.814, 5.523, 4.827], [7.169, 3.603, 4.011], [0.372, 1.475, 1.317], [9.057, 6.046, 7.883], [4.993, 2.549, 9.089], [0.886, 6.43, 1.488], [2.615, 6.144, 9.783], [6.615, 7.341, 7.047], [0.108, 10.2, 2.977], [2.254, 8.035, 3.427], [3.274, 1.268, 0.316], [8.36, 1.596, 1.784], [8.211, 1.47, 4.706], [0.969, 5.742, 7.677], [7.848, 9.835, 3.084], [0.279, 7.811, 9.596], [5.919, 8.186, 1.934], [4.413, 9.452, 10.702], [1.796, 1.517, 6.312], [7.322, 9.82, 0.561], [6.192, 8.857, 5.114], [2.364, 0.991, 3.023], [2.567, 3.363, 4.119], [8.633, 8.771, 8.142], [8.58, 6.876, 10.531], [9.116, 9.502, 5.302], [8.83, 4.446, 2.406], [4.358, 4.577, 1.098], [4.32, 1.475, 6.081], [1.918, 9.836, 1.125], [6.457, 2.676, 7.169], [4.797, 2.688, 2.559], [9.929, 8.769, 1.143], [4.501, 7.067, 8.202], [8.445, 2.482, 9.042], [10.696, 7.74, 6.679], [4.098, 9.601, 2.81], [4.798, 3.774, 5.143], [2.795, 3.869, 7.31], [1.018, 10.783, 9.869], [0.56, 2.778, 8.683], [3.004, 5.695, 2.904], [0.212, 5.09, 10.159], [0.998, 9.758, 7.406], [10.59, 2.657, 3.657], [6.203, 7.58, 10.104], [2.808, 3.729, 10.22], [5.792, 0.948, 0.889], [9.734, 0.547, 7.286], [9.395, 0.219, 10.463], [4.41, 9.789, 6.926], [5.718, 5.695, 3.151], [6.008, 0.531, 3.901], [3.452, 0.515, 8.523], [6.759, 5.206, 8.838], [8.16, 7.158, 2.368], [6.502, 0.333, 9.104], [2.389, 10.085, 4.975], [2.732, 7.811, 6.636], [2.662, 8.708, 9.162], [3.685, 7.057, 0.924], [9.819, 3.644, 6.615], [1.689, 3.859, 1.658], [4.424, 7.051, 4.93], [10.453, 7.493, 3.749], [6.713, 3.043, 10.75], [8.548, 5.873, 4.971], [6.626, 0.359, 6.464]], "Ti": [[2.286, 10.068, 3.042], [1.203, 6.559, 3.419], [7.308, 8.047, 0.714], [6.776, 3.469, 8.895], [3.041, 2.834, 5.827], [9.827, 9.544, 7.062], [9.831, 2.282, 7.813], [1.28, 2.44, 2.685]]}}, "structure_relaxed_by_dft": {"cubic_cell_side_angstrom": 10.749, "positions_angstrom": {"Hf": [[7.6, 1.146, 10.518], [6.155, 2.092, 5.034], [10.105, 5.595, 6.208], [4.681, 2.753, 0.3], [4.358, 7.446, 3.085], [5.754, 10.209, 1.903]], "Nb": [[2.454, 10.537, 6.626], [5.277, 0.883, 7.774], [8.744, 2.505, 3.209], [7.701, 5.5, 3.384], [7.014, 9.949, 4.793], [9.469, 8.796, 3.126], [4.16, 7.677, 9.958], [10.367, 6.646, 0.099], [1.704, 4.217, 8.735], [1.356, 7.665, 7.875], [4.285, 4.193, 3.338], [10.729, 10.525, 0.628], [7.51, 6.94, 8.432], [2.834, 10.549, 10.23], [4.728, 7.793, 6.438], [2.581, 5.316, 0.774]], "O": [[0.889, 5.417, 4.908], [7.164, 3.542, 3.966], [0.325, 1.437, 1.333], [8.954, 6.002, 7.885], [4.966, 2.506, 8.919], [0.911, 6.459, 1.587], [2.657, 6.183, 9.729], [6.617, 7.511, 6.865], [0.074, 10.04, 2.937], [2.323, 7.953, 3.554], [3.218, 1.335, 0.381], [8.315, 1.613, 1.683], [8.085, 1.319, 4.546], [0.936, 5.739, 7.704], [7.715, 9.735, 2.939], [0.283, 7.79, 9.635], [5.933, 8.099, 1.856], [4.438, 9.475, 10.731], [1.749, 1.527, 6.335], [7.261, 9.801, 0.451], [5.756, 8.589, 4.608], [2.379, 0.948, 2.985], [2.564, 3.32, 4.078], [8.552, 8.718, 8.14], [8.491, 6.735, 10.455], [8.835, 9.257, 5.184], [8.883, 4.404, 2.439], [4.348, 4.615, 1.129], [4.248, 1.411, 5.971], [1.845, 9.701, 1.092], [6.451, 2.514, 7.01], [4.802, 2.67, 2.516], [9.693, 8.661, 1.145], [4.521, 7.027, 8.187], [8.378, 2.459, 8.898], [10.556, 7.684, 6.656], [4.017, 9.499, 2.699], [4.798, 3.717, 5.102], [2.799, 3.891, 7.246], [1.009, 10.746, 9.786], [0.572, 2.767, 8.631], [3.015, 5.669, 2.913], [0.366, 5.079, 10.22], [0.914, 9.676, 7.41], [10.557, 2.546, 3.707], [6.218, 7.558, 10.021], [2.877, 3.756, 10.127], [5.76, 1.045, 0.738], [9.606, 0.543, 7.093], [9.333, 0.205, 10.263], [4.36, 9.69, 6.846], [5.733, 5.673, 3.168], [5.842, 0.449, 3.745], [3.419, 0.517, 8.458], [6.57, 5.201, 8.533], [8.178, 7.103, 2.439], [6.496, 0.277, 8.944], [2.261, 10.025, 4.936], [2.658, 7.795, 6.639], [2.704, 8.698, 9.134], [3.68, 7.081, 1.015], [9.712, 3.622, 6.542], [1.697, 3.847, 1.659], [4.274, 6.674, 5.06], [10.413, 7.404, 3.841], [6.671, 3.157, 10.547], [8.449, 5.839, 5.009], [6.524, 0.185, 6.282]], "Ti": [[2.236, 9.915, 2.988], [1.273, 6.48, 3.523], [7.399, 8.048, 0.751], [6.695, 3.446, 8.683], [3.004, 2.802, 5.79], [9.653, 9.44, 6.964], [9.779, 2.248, 7.695], [1.305, 2.385, 2.664]]}}, "run_times": ["melt and quench on the learned potential PET-MAD-S 1.6 (with VASP's single points, to correct its pressure), 6 runs (98 to 102 atoms): 9,614 to 14,317 s each on 4 vCPUs (AMD EPYC).", "r²SCAN+rVV10 relaxation in VASP, 6 runs (98 to 102 atoms): 704 to 7,485 s each on 16 vCPUs (AMD EPYC).", "r²SCAN response to a field in VASP, 4 runs (98 to 102 atoms): 1,943 to 2,990 s each on 16 vCPUs (AMD EPYC).", "r²SCAN+rVV10 force constants in VASP, 4 runs (98 to 102 atoms): 644 to 1,287 s each on 16 vCPUs (AMD EPYC, Intel Xeon).", "r²SCAN+rVV10 elastic constants in VASP, 6 runs (98 to 102 atoms): 925 to 5,746 s each on 16 vCPUs (AMD EPYC, Intel Xeon).", "HSE06 levels in VASP, 4 runs (98 to 102 atoms): 232 to 409 s each on 16 vCPUs (AMD EPYC, Intel Xeon).", "r²SCAN optical spectrum in VASP, 4 runs (98 to 102 atoms): 579 to 1,600 s each on 16 vCPUs (AMD EPYC, Intel Xeon)."]}